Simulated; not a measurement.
{"formula": "La2Th5O13", "space_group": "R3m", "property": "electric field gradients and quadrupole couplings", "method": {"name": "r²SCAN", "program": "dft", "known_error": "In our tests on 74 crystals, 83 quadrupole couplings of various elements lay typically 10% from the measured ones, and within 25% four times in five, though small ones can be far off."}, "notes": ["The gradients are for atoms at rest. Vzz is the tensor's principal value of largest size. A coupling is the size of eQVzz/h, for the isotope's tabulated quadrupole moment Q (Stone, IAEA, INDC(NDS)-0833, 2021). A site's number counts its element's sites in the structure's order.", "Spin–orbit coupling is left out, which can move the gradients at and beside Th. In our tests it moved some heavy elements' by next to nothing, and Bi's in Bi₂Se₃ by over half.", "The remaining notes are on the crystal's structure and ground state.", "The gap in r²SCAN is typically 20 to 30% too narrow, by our tests."], "structure": {"cell": {"a": 3.965, "c": 68.776}, "sites": [["La", "3a", 0, 0, 0], ["La", "3a", 0, 0, 0.2812], ["Th", "3a", 0, 0, 0.1399], ["Th", "3a", 0, 0, 0.4262], ["Th", "3a", 0, 0, 0.567], ["Th", "3a", 0, 0, 0.7126], ["Th", "3a", 0, 0, 0.8536], ["O", "3a", 0, 0, 0.0351], ["O", "3a", 0, 0, 0.1053], ["O", "3a", 0, 0, 0.1758], ["O", "3a", 0, 0, 0.2454], ["O", "3a", 0, 0, 0.3135], ["O", "3a", 0, 0, 0.3916], ["O", "3a", 0, 0, 0.4621], ["O", "3a", 0, 0, 0.5327], ["O", "3a", 0, 0, 0.6061], ["O", "3a", 0, 0, 0.6777], ["O", "3a", 0, 0, 0.7485], ["O", "3a", 0, 0, 0.8189], ["O", "3a", 0, 0, 0.8892]], "relaxed_in": "r²SCAN", "starting_structure": "a calculated one from the Materials Project"}, "values": {"sites": {"La1": {"Vzz_1e21_V_per_m2": 9.98, "asymmetry": 0.0, "Vzz_axis": "along c (towards a neighbouring O)", "isotope": "139La", "quadrupole_coupling_size_MHz": 49.7, "highest_NQR_line_MHz": 10.7}, "La2": {"Vzz_1e21_V_per_m2": -26.5, "asymmetry": 0.0, "Vzz_axis": "along c (towards a neighbouring O)", "isotope": "139La", "quadrupole_coupling_size_MHz": 132, "highest_NQR_line_MHz": 28.3}, "Th1": {"Vzz_1e21_V_per_m2": 0.138, "asymmetry": 0.0, "isotope": "229Th", "quadrupole_coupling_size_MHz": 10.4, "highest_NQR_line_MHz": 3.12}, "Th2": {"Vzz_1e21_V_per_m2": -0.39, "asymmetry": 0.0, "isotope": "229Th", "quadrupole_coupling_size_MHz": 29.3, "highest_NQR_line_MHz": 8.79}, "Th3": {"Vzz_1e21_V_per_m2": 21.1, "asymmetry": 0.0, "isotope": "229Th", "quadrupole_coupling_size_MHz": 1586, "highest_NQR_line_MHz": 476}, "Th4": {"Vzz_1e21_V_per_m2": 2.7, "asymmetry": 0.0, "isotope": "229Th", "quadrupole_coupling_size_MHz": 203, "highest_NQR_line_MHz": 60.8}, "Th5": {"Vzz_1e21_V_per_m2": -2.32, "asymmetry": 0.0, "isotope": "229Th", "quadrupole_coupling_size_MHz": 175, "highest_NQR_line_MHz": 52.4}, "O1": {"Vzz_1e21_V_per_m2": 0.27, "asymmetry": 0.0, "isotope": "17O", "quadrupole_coupling_size_MHz": 0.168, "highest_NQR_line_MHz": 0.05}, "O2": {"Vzz_1e21_V_per_m2": -0.055, "asymmetry": 0.0, "isotope": "17O", "quadrupole_coupling_size_MHz": 0.034, "highest_NQR_line_MHz": 0.01}, "O3": {"Vzz_1e21_V_per_m2": 0.0}, "O4": {"Vzz_1e21_V_per_m2": -0.39, "asymmetry": 0.0, "isotope": "17O", "quadrupole_coupling_size_MHz": 0.242, "highest_NQR_line_MHz": 0.073}, "O5": {"Vzz_1e21_V_per_m2": -3.21, "asymmetry": 0.0, "isotope": "17O", "quadrupole_coupling_size_MHz": 1.99, "highest_NQR_line_MHz": 0.596}, "O6": {"Vzz_1e21_V_per_m2": 0.0}, "O7": {"Vzz_1e21_V_per_m2": 0.011, "asymmetry": 0.0, "isotope": "17O", "quadrupole_coupling_size_MHz": 0.0071, "highest_NQR_line_MHz": 0.0021}, "O8": {"Vzz_1e21_V_per_m2": 0.085, "asymmetry": 0.0, "isotope": "17O", "quadrupole_coupling_size_MHz": 0.053, "highest_NQR_line_MHz": 0.016}, "O9": {"Vzz_1e21_V_per_m2": 0.056, "asymmetry": 0.0, "isotope": "17O", "quadrupole_coupling_size_MHz": 0.034, "highest_NQR_line_MHz": 0.01}, "O10": {"Vzz_1e21_V_per_m2": -0.48, "asymmetry": 0.0, "isotope": "17O", "quadrupole_coupling_size_MHz": 0.295, "highest_NQR_line_MHz": 0.088}, "O11": {"Vzz_1e21_V_per_m2": 0.025, "asymmetry": 0.0, "isotope": "17O", "quadrupole_coupling_size_MHz": 0.015, "highest_NQR_line_MHz": 0.005}, "O12": {"Vzz_1e21_V_per_m2": -0.068, "asymmetry": 0.0, "isotope": "17O", "quadrupole_coupling_size_MHz": 0.042, "highest_NQR_line_MHz": 0.013}, "O13": {"Vzz_1e21_V_per_m2": 0.037, "asymmetry": 0.0, "isotope": "17O", "quadrupole_coupling_size_MHz": 0.023, "highest_NQR_line_MHz": 0.007}}}, "ground_state": {"method": "r²SCAN", "program": "dft", "energy_above_hull_meV_per_atom": 33, "magnetic_order": "none"}, "notes_on_the_results": {"notes": ["At O3 and O6, Vzz is under 0.005 in size, and is counted as zero.", "We haven't compared a gradient at Th1, Th2, Th3, Th4 and Th5 with measurement, so the known error doesn't cover it."]}, "run_times": {"this_property": ["r²SCAN single point with electric field gradients (20 atoms, 169 k-points): 46 s on 4 vCPUs (Intel Xeon)."]}}